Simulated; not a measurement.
{"formula": "LuAl3", "space_group": "Pm-3m", "property": "surface energy and work function", "of": {"face": "(1 1 1)", "termination": "LuAl3, with LuAl3 at 2.40 Å beneath it as cut"}, "method": {"name": "r²SCAN on a slab", "program": "dft", "known_error": "In our r²SCAN tests, work functions were 0.2 eV too low on average and up to 0.7 (37 faces of 16 crystals), and five elements' mean surface energies within 21% of measurement; compounds' are untested."}, "notes": ["The surface stress is rough: in our test on one face of a metal, it went from 0.8 to 1.9 N/m with the mesh and the thickness.", "The cut breaks 20.0 Al–Al (2.94 Å) and 20.0 Lu–Al (2.94 Å) bonds per nm², for the two new faces together.", "The slab is bare and stoichiometric. A learned potential (PET-OMat) chose its cut and starting positions, from which r²SCAN relaxed it. A reconstruction may have been missed, and no other thickness was tried."], "caution": "The crystal's structure or ground state is in some doubt; see the notes after the results.", "values": {"surface_energy_J_per_m2": 1.38, "work_function_eV": 4.31, "tensile_surface_stress_averaged_over_directions_N_per_m": 0.8, "outer_atoms_move_out_from_slab_middle_A": {"Lu": -0.01, "Al": 0.13}}, "structure": {"cell": {"a": 4.159}, "sites": [["Lu", "1a", 0, 0, 0], ["Al", "3c", 0, 0.5, 0.5]], "relaxed_in": "r²SCAN", "starting_structure": "a calculated one from the Materials Project", "slab": {"atoms": 24, "thickness_A": 14.4, "surface_cell": {"a": 5.88, "b": 5.88, "gamma": 60.0}}}, "ground_state": {"method": "r²SCAN", "program": "dft", "energy_above_hull_meV_per_atom": 0, "magnetic_order": "none"}, "notes_on_the_results": {"notes": ["The remaining notes are on the crystal's structure and ground state.", "Learned potentials relaxed some other structures of this formula and put them higher, and DFT didn't calculate them, so one may still be lower."]}, "run_times": {"this_property": ["The learned potential PET-OMat, first guess at the structure, which DFT may not use (4 atoms): 8 s on 4 vCPUs (AMD EPYC).", "The learned potential PET-OMat, screening and relaxations of candidate slabs, 3 runs (at most 112 atoms): from 19 s (1 face) to 1.8 min (8 faces) on 16 vCPUs, summing to 2.6 min.", "r²SCAN relaxation in a fixed cell, 4 runs (cell with vacuum): from 12 s (16 atoms, 81 k-points, 4 steps) to 43 s (40 atoms, 35 k-points, 5 steps) on 16 vCPUs (AMD EPYC), summing to 93 s.", "r²SCAN single point, 3 runs (cell with vacuum): from 13 s (24 atoms, 100 k-points) to 39 s (40 atoms, 70 k-points) on 16 vCPUs (AMD EPYC), summing to 72 s.", "r²SCAN single point, 5 runs: from 9 s (4 atoms, 2,704 k-points) to 36 s (8 atoms, 1,610 k-points) on 4 vCPUs (AMD EPYC), summing to 1.9 min.", "Together these used 94 vCPU-minutes.", "These runs were for 4 cuts of its faces together."]}}